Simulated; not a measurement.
{"formula": "PbF2", "space_group": "Fm-3m", "property": "sound speeds, the Debye temperature, and rough estimates of the thermal conductivity", "method": {"name": "Christoffel's equation for sound, starting from the crystal as relaxed in vdW-DF-cx", "program": "VASP 6.6.1", "run_in": "vdW-DF-cx", "by_quantity": ["Debye temperature, longitudinal speed of sound, transverse speed of sound: vdW-DF-cx, from the elastic constants"], "in_general": "The elastic constants, from strained cells in the ground state's own method, give the speeds and the Debye temperature. Cahill's model gives the conductivity of a glass, and Slack's formula a rough one for the crystal, with no scattering calculated and the anharmonicity guessed from Poisson's ratio. In our test on 51 measured crystals, with r²SCAN's elastic constants, Slack's was typically off by a factor of 2.6, either way. The ground state's own program gives the stresses. Our own scripts fit the elastic constants to them, and apply the published formulas."}, "structure": {"cell": {"a": 5.924}, "sites": [["Pb", "4a", 0, 0, 0], ["F", "8c", 0.25, 0.25, 0.25]], "relaxed_in": "vdW-DF-cx", "starting_structure": "a measured one from the Crystallography Open Database"}, "values": {"longitudinal_sound_speed_of_a_polycrystal_in_km/s": 3.64, "shear_sound_speed_of_a_polycrystal_in_km/s": 1.72, "Debye_mean_of_the_sound_speeds_in_km/s": 1.93, "highest_sound_speed_in_any_direction_in_km/s": 3.71, "lowest_sound_speed_in_any_direction_in_km/s": 1.64, "acoustic_impedance_of_a_polycrystal_in_MRayl": 28.5, "Debye_temperature_from_the_elastic_constants_in_K": 222, "least_lattice_thermal_conductivity_at_300_K_by_Cahill's_model_in_W/(m_K)": 0.56, "lattice_thermal_conductivity_at_300_K_by_Slack's_formula_in_W/(m_K)": 2.3}, "notes_on_the_results": {"notes": ["Sound, from the elastic constants by VASP's vdW-DF-cx: in a polycrystal 3.64 km/s lengthwise and 1.72 in shear, from a bulk modulus of 73.1 GPa, a shear modulus of 23.1 GPa and a density of 7.83 g/cm³. Its acoustic impedance is 28.5 MRayl.", "The three waves' speeds in km/s are 3.71, 1.64 and 1.64 along a. Over all directions they range from 1.64 to 3.71.", "Debye temperature: 222 K, from a mean speed of 1.93 km/s, which is over the single crystal's directions and weights the slowest waves most.", "Cahill's model gives 0.56 W/(m K) at 300 K for the conductivity that its lattice would have as a glass, which is roughly the least that it could have.", "Slack's formula gives 2.3 W/(m K) at 300 K, for 3 atoms in the primitive cell and a Grüneisen parameter of 2.19, which is only guessed from Poisson's ratio, 0.36. No scattering of phonons was calculated."]}, "run_times": {"this_calculation": ["The learned potential PET-OMat, finite-difference Hessian to precondition DFT's relaxation, 2 runs (3 atoms): 9 s each on 4 vCPUs (AMD EPYC).", "VASP, vdW-DF-cx relaxation in a fixed cell for the elastic constants, 2 runs (3 atoms, 7×7×7 k-mesh, 2 steps): 41 to 43 s each on 16 vCPUs.", "Together these used 24 vCPU-minutes."]}}